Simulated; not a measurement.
{"formula": "BaMg2Si2", "space_group": "I4/mmm", "property": "electron–phonon coupling and superconductivity", "method": {"name": "Harmonic phonons and their coupling to the electrons by linear response in r²SCAN, without spin–orbit coupling, and then the isotropic Eliashberg equations, with an assumed μ* of 0.13, the conventional value (arXiv:cond-mat/9604124), which we take at the phonons' root mean square energy", "program": "dft", "known_error": "In our tests on 39 superconductors it gave 0.3 to 5.5 times the measured transition temperature, and typically 1.3 times, on 20 its λ was typically 1.5 times the value inferred from experiment, and a few metals that hardly superconduct, or don't, got transitions of up to 12 K."}, "notes": ["The mesh of phonons stands for a supercell 13 Å wide. The electrons' smearing of 0.4 eV, with which the phonons were calculated, can hide a weak charge-density wave. For the sums over the Fermi surface, the phonons and their coupling were interpolated onto a much denser mesh.", "A transition temperature of zero means that none was found down to 0.1 K."], "caution": "The crystal's structure or ground state is in some doubt; see the notes after the results.", "values": {"electron_phonon_coupling_lambda": 0.21, "lambda_by_the_element_that_moves": {"Ba": 0.03, "Mg": 0.07, "Si": 0.11}, "three_lowest_branches_share_of_lambda_percent": 16, "most_strongly_coupled_share_of_the_zone_that_gives_half_of_lambda_percent": 15, "superconducting_temperature_K": 0.0, "superconducting_temperature_at_other_mu_star_K": {"0.10": 0, "0.16": 0}, "superconducting_temperature_anisotropic_K": 0.0, "sommerfeld_coefficient_with_phonon_enhancement_mJ_per_K2_per_mol_of_formula_units": 2.1, "states_of_both_spins_at_fermi_level_per_eV_per_atom": 0.15, "plasma_energy_eV": 2.0, "root_mean_square_fermi_speed_1e6_m_per_s": 0.49, "coupling_weighted_logarithmic_mean_phonon_energy_meV": 19, "coupling_weighted_root_mean_square_phonon_energy_meV": 23, "lambda_times_mean_square_phonon_energy_meV2": 110, "phonon_energy_below_which_half_of_lambda_lies_meV": 18, "highest_phonon_energy_meV": 45}, "structure": {"cell": {"a": 4.652, "c": 11.024}, "sites": [["Ba", "2a", 0, 0, 0], ["Mg", "4d", 0, 0.5, 0.25], ["Si", "4e", 0, 0, 0.3878]], "relaxed_in": "r²SCAN", "starting_structure": "a measured one from the Crystallography Open Database"}, "ground_state": {"method": "r²SCAN", "program": "dft", "energy_above_hull_meV_per_atom": 0, "magnetic_order": "none"}, "notes_on_the_results": {"notes": ["With an eighth of the points on the mesh for the Fermi surface, λ comes out within 1%. The full mesh's density of states is within 3% of the converged one. The phonons' own mesh wasn't refined. At q = (0.5, 0, 0.5) in the reciprocal axes of the cell that is given, where a distortion would double the primitive cell, the phonons are merely interpolated, so an instability there could be missed.", "The remaining notes are on the crystal's structure and ground state.", "Learned potentials relaxed some other structures of this formula and put them higher, and DFT didn't calculate them, so one may still be lower."]}, "run_times": {"this_property": ["r²SCAN single point, 2 runs (5 atoms): 5 s (75 k-points) and 8 s (864 k-points) on 4 vCPUs (Intel Xeon).", "r²SCAN relaxation (5 atoms, 400 k-points, 2 steps): 13 s on 4 vCPUs (Intel Xeon).", "r²SCAN DFPT electron–phonon coupling with its ground state, Boltzmann resistivity and Eliashberg equations (5 atoms, 432 k-points, 16-point q-mesh, 8,192-point fine k- and q-mesh): 26 min on 16 vCPUs (AMD EPYC).", "Together these used 7.0 vCPU-hours."]}}